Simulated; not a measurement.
{"formula": "La3Cu3Bi4", "space_group": "I-43d", "property": "point defect", "of": {"defect": "Sn on Bi's site"}, "method": {"name": "HSE06 supercell at one k-point, with the atoms held where r²SCAN+rVV10 left them after a search in PBEsol, and corrected for its size", "program": "VASP 6.6.1, with our DFT code for the band gap and the permittivities, our DFT code for the step to the valence-band top, and pydefect 0.10.1 for the correction", "known_error": "Only two deep acceptors' levels were checked, which were 0.06 and 0.13 eV deeper than measured. Any check of this hybrid's levels against measurement, here or in the notes, used r²SCAN's step from the supercell's highest filled level to the valence-band top. None was repeated with the hybrid's own step, which is used here. That step is calculated in our DFT code, and is taken to be the same in VASP."}, "notes": ["Only the nearest neighbours are listed, so longer bonds may be left out.", "The remaining notes are on the crystal's structure and ground state.", "The ground state's band edges weren't searched for again with spin–orbit coupling, so its gap with that may be too wide. The ground state's two gaps alone don't show whether spin–orbit coupling has inverted the bands.", "With spin–orbit coupling a gap in r²SCAN+rVV10 is usually too narrow, unless the bands are inverted, so it needn't be nearer the real one than the gap without."], "caution": "Some of these results are doubtful; see the notes after them.", "values": {"host_band_gap_eV": 0.54, "stable_charges": [0, -1], "transition_levels": [{"charges": "0/-1", "above_valence_band_eV": null, "below_conduction_band_eV": null}]}, "structure": {"cell": {"a": 10.024}, "sites": [["La", "12a", 0.375, 0, 0.25], ["Cu", "12b", 0.875, 0, 0.25], ["Bi", "16c", 0.0805, 0.0805, 0.0805]], "relaxed_in": "r²SCAN+rVV10", "starting_structure": "a calculated one from the Materials Project"}, "ground_state": {"method": "r²SCAN+rVV10", "program": "our DFT code", "energy_above_hull_meV_per_atom": 8, "magnetic_order": "none"}, "notes_on_the_results": {"notes": ["Charges from +1 to −1 were calculated, in a supercell of 60 atoms whose images lie 10.0 Å apart. There, at one mean-value k-point, away from Γ, VASP relaxed eight defect structures with PBEsol, and then, with r²SCAN+rVV10, the best at each charge that the defect held. A relaxation stops, often at its first step in the second functional, once it is predicted to gain under 4 meV more in the first or 8 meV in the second, and that gain is counted. One that runs out of steps may have up to 50 meV left. The size correction (after Kumagai and Oba) uses a static permittivity of 28, from our DFT code's perturbation theory with r²SCAN. That functional gives this crystal a direct gap of only 0.49 eV, so the permittivity is a rough one, from a coarse k-mesh that avoids the points of high symmetry.", "VASP then ran HSE06 on two of the defect's structures and on the perfect cell, with the atoms held. Those are the states that were stable in r²SCAN or might become so, and the hybrid hasn't tested any other charge. The valence-band top is the perfect cell's highest level, moved by HSE06's own step from its k-point to the true top, and the gap of 0.5 eV is HSE06's by our DFT code. These values leave out spin–orbit coupling, which narrows the ground state's gap by 0.21 eV. The step from the perfect cell's highest filled level to the valence-band top is 0.19 eV, by two HSE06 runs in our DFT code on r²SCAN+rVV10's structures: the perfect supercell at its one k-point, and the crystal's own cell on a k-mesh. Having only one k-point shifts that level, usually downwards through the exact exchange, and counting the step from it cancels that error.", "A carrier is widely spread in the hybrid. In so small a cell its exchange with itself and the size correction then make its level too deep, so that isn't settled. In our tests such acceptors came out 0.15 to 0.35 eV deeper than measured.", "As the Fermi level rises through the gap, the defect's charge goes from 0 to −1. (0/−1) isn't settled, and came out 0.12 eV above the valence-band top and 0.41 eV below the conduction-band bottom. No positive state was found to be stable in the gap.", "Counting from the valence-band top, the study from r²SCAN+rVV10's energies, in the same gap, has (0/−1) at 0.10 eV.", "At a charge of −1, it has 3 Cu at 2.70 to 2.73 Å and 6 La at 3.40 to 3.46 Å, where Bi had 3 Cu at 2.79 Å and 6 La at 3.44 to 3.50 Å. At a charge of 0, with one unpaired electron, it has 3 Cu at 2.68 to 2.72 Å and 6 La at 3.37 to 3.55 Å, where Bi had 3 Cu at 2.79 Å and 6 La at 3.44 to 3.50 Å.", "At a charge of 0 a carrier has a wide orbital, which in so small a cell gains up to 0.09 eV too much by exchange with itself, so it may be bound that much less.", "Much of the conduction-band bottom lies on La, whose 4f levels r²SCAN+rVV10 misplaces, so the defect's levels are less sure than usual.", "The remaining notes are on the crystal's structure and ground state.", "In r²SCAN+rVV10, a gap as narrow as this crystal's is often half the real one, or less."]}, "run_times": {"this_property": ["Our DFT code, r²SCAN single point, 2 runs (20 atoms): 20 s (3×3×3 k-mesh) and 39 s (5×5×5 k-mesh) on 4 vCPUs (AMD EPYC).", "Our DFT code, r²SCAN single point with band energies (20 atoms, 4×4×4 k-mesh, bands at 20 k-points): 22 s on 16 vCPUs (AMD EPYC).", "Our DFT code, r²SCAN single point with band energies, 2 runs (20 atoms): 52 s (4×4×4 k-mesh, bands at 9 k-points) and 57 s (32 k-points, bands at 4 k-points) on 4 vCPUs.", "Our DFT code, HSE06 single point with band energies (20 atoms, 3×3×3 k-mesh, bands at 1 k-point): 3.3 min on 16 vCPUs (AMD EPYC).", "Our DFT code, r²SCAN DFPT permittivity and Born charges with their ground state (20 atoms, 3×3×3 k-mesh): 76 s on one H100 GPU.", "Our DFT code, r²SCAN DFPT Γ-point phonons with their ground state (20 atoms, 3×3×3 k-mesh): 2.3 min on one H100 GPU.", "pydefect, finite-size charge corrections, 9 runs: 2 to 3 s each on 4 vCPUs (AMD EPYC), summing to 19 s.", "Our DFT code, HSE06 single point of the perfect supercell for the step to the valence-band top (60 atoms, 1 k-point): 28 s on 16 vCPUs (Intel Xeon).", "Our DFT code, HSE06 single point with band edges for the step to the valence-band top (20 atoms, 64 k-points): 50 s on 16 vCPUs (Intel Xeon).", "Its runs, timed or not, include those on the perfect crystal, and the semilocal search for the defect's structures."]}}